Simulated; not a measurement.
{"formula": "BaCu2Se2", "space_group": "Pnma", "property": "point defect", "of": {"defect": "N on Se's site", "site": ["Se", "4c", 0.341, 0.25, 0.4608]}, "method": {"name": "HSE06 supercell at one k-point, with the atoms held where r²SCAN left them after a search in PBEsol, and corrected for its size", "program": "VASP 6.6.1, with our DFT code for the band gap and the permittivities, and pydefect 0.10.1 for the correction"}, "notes": ["Charges from +1 to −1 were calculated, in a supercell of 60 atoms whose images lie 9.6 Å apart. There, at one mean-value k-point, away from Γ, VASP relaxed nine defect structures with PBEsol, and then, with r²SCAN, the best at each charge that the defect held. A relaxation stops, often at its first step in the second functional, once it is predicted to gain under 4 meV more in the first or 8 meV in the second, and that gain is counted. One that runs out of steps may have up to 50 meV left. The size correction (after Kumagai and Oba) uses a static permittivity of 15.8 to 17.5 by axis. Of two sites it is on the one that is lowest at a charge of −1, by 0.20 eV in PBEsol. Its other charges were started only there, and on another site its levels may differ.", "Only the nearest neighbours are listed, so longer bonds may be left out.", "The remaining notes are on the crystal's structure and ground state.", "r²SCAN puts Cu's and Ag's filled d levels too high, so such a compound's gap is typically 0.6 to 1.1 eV too narrow, and can close."], "caution": "Some of these results are doubtful; see the notes after them.", "structure": {"cell": {"a": 9.576, "b": 4.198, "c": 10.783}, "sites": [["Ba", "4c", 0.2414, 0.25, 0.1772], ["Cu", "4c", 0.0555, 0.25, 0.8885], ["Cu", "4c", 0.0783, 0.25, 0.4572], ["Se", "4c", 0.341, 0.25, 0.4608], ["Se", "4c", 0.4788, 0.25, 0.8309]], "relaxed_in": "r²SCAN", "starting_structure": "a measured one from the Crystallography Open Database"}, "values": {"host_band_gap_eV": 1.69, "stable_charges": [0, -1], "transition_levels": [{"charges": "0/-1", "above_valence_band_eV": null, "below_conduction_band_eV": null}]}, "ground_state": {"method": "r²SCAN", "program": "our DFT code", "energy_above_hull_meV_per_atom": 1, "magnetic_order": "none"}, "notes_on_the_results": {"notes": ["VASP then ran HSE06 on three of the defect's structures and on the perfect cell, with the atoms held. Those are the states that were stable in r²SCAN or might become so, and the hybrid hasn't tested any other charge. The valence-band top is the perfect cell's highest level, moved by r²SCAN's step from its k-point to the true top, and the gap of 1.7 eV is HSE06's by our DFT code.", "A carrier that is widely spread in r²SCAN isn't shown to be localised in the hybrid. In so small a cell its exchange with itself and the size correction then make its level too deep, so that isn't settled. In our tests such acceptors came out 0.15 to 0.35 eV deeper than measured.", "As the Fermi level rises through the gap, the defect's charge goes from 0 to −1. (0/−1) isn't settled, and came out 0.20 eV above the valence-band top and 1.49 eV below the conduction-band bottom. No positive state was found to be stable in the gap (though the crossing (+1/0) lies only 0.21 eV inside the valence band).", "Counting from the valence-band top, the study from r²SCAN's energies, in the same gap, has (0/−1) not settled.", "At a charge of −1, it has 4 Cu at 1.96 to 2.00 Å and 3 Ba at 2.98 to 3.22 Å, where Se had 4 Cu at 2.45 to 2.62 Å and 3 Ba at 3.20 to 3.24 Å, and 3 Cu atoms have moved 0.6 to 0.8 Å towards the defect's site. At a charge of 0, with one unpaired electron and 57% of the atoms' spin on one N and three Cu, it has 4 Cu at 1.96 Å and 3 Ba at 3.01 to 3.30 Å, where Se had 4 Cu at 2.45 to 2.62 Å and 3 Ba at 3.20 to 3.24 Å, and one Cu atom has moved 0.9 Å towards the defect's site.", "At a charge of 0 the structure wasn't relaxed in the hybrid, and may spread the hole too far in so polar a crystal, so its level may be deeper.", "The remaining notes are on the crystal's structure and ground state.", "An estimate puts this formula's other structure higher. It rests on a stored DFT result in our DFT code's r²SCAN+D3, shifted by a fit to the scale of our DFT code's r²SCAN. Only the shift depends on a structure that a learned potential relaxed."], "on_the_method": {"known_error": "Only two deep acceptors' levels were checked, which were 0.06 and 0.13 eV deeper than measured."}}, "run_times": {"this_property": ["Our DFT code, r²SCAN single point (20 atoms, 24 k-points): 17 s on 4 vCPUs (AMD EPYC).", "Our DFT code, HSE06 single point (20 atoms, 63 k-points): 2.5 min on 32 vCPUs (AMD EPYC).", "Our DFT code, r²SCAN single point with band energies (20 atoms, 63 k-points, bands at 4 k-points): 33 s on 4 vCPUs (AMD EPYC).", "Our DFT code, r²SCAN DFPT Γ-point phonons, permittivity and Born charges with their ground state (20 atoms, 60 k-points, 220-point k-mesh for the density and further k-points of its own for the field's response): 11 min on 16 vCPUs (AMD EPYC).", "pydefect, finite-size charge corrections, 16 runs: 2 to 3 s each on 4 vCPUs (Intel Xeon), summing to 40 s.", "Its runs, timed or not, include those on the perfect crystal, and the semilocal search for the defect's structures."]}}